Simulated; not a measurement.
{"formula": "Ti3MoSn2", "space_group": "Cmmm", "property": "magnetic ordering temperature, exchange couplings and magnons", "method": {"name": "r²SCAN linear response, with a classical Monte Carlo", "program": "The DFT code and UppASD 6.0.2"}, "notes": ["The spins are turned slightly, with all the electrons free to relax, and the energy is mapped on E = −Σ J e·e over pairs of unit vectors, so a positive J favours parallel spins.", "The Curie–Weiss temperature is much rougher than an ordering temperature, and can have the wrong sign where couplings compete.", "A coupling's neighbours are the number of such pairs that an atom of its first site has, on average.", "An element's sites are numbered as they come in the structure.", "The values leave out spin–orbit coupling."], "caution": "Some of these results are doubtful; see the notes after them.", "structure": {"cell": {"a": 4.382, "b": 13.074, "c": 3.718}, "sites": [["Ti", "2a", 0, 0, 0], ["Ti", "4i", 0, 0.3338, 0], ["Mo", "2c", 0.5, 0, 0.5], ["Sn", "4j", 0, 0.1571, 0.5]], "relaxed_in": "r²SCAN", "starting_structure": "a calculated one from the Alexandria database"}, "values": {"neel_temperature_K": 75, "mean_field_temperature_K": 97, "curie_weiss_temperature_K": 61, "model_keeps_the_order": true, "magnon_bandwidth_meV": 160, "fastest_magnon_speed_km_per_s": 27, "mean_spins_with_what_they_induce_μB": {"Ti2": 0.43}, "chief_couplings": [{"pair": "Ti2–Ti2", "distance_Å": 3.1, "neighbours": 2, "spins": "parallel", "J_meV": 3.89}, {"pair": "Ti2–Ti2", "distance_Å": 3.72, "neighbours": 2, "spins": "parallel", "J_meV": 0.02}, {"pair": "Ti2–Ti2", "distance_Å": 4.35, "neighbours": 1, "spins": "opposed", "J_meV": 1.9}, {"pair": "Ti2–Ti2", "distance_Å": 4.38, "neighbours": 2, "spins": "parallel", "J_meV": 2.24}, {"pair": "Ti2–Ti2", "distance_Å": 4.84, "neighbours": 4, "spins": "parallel", "J_meV": 1.27}, {"pair": "Ti2–Ti2", "distance_Å": 5.72, "neighbours": 2, "spins": "opposed", "J_meV": -2.29}, {"pair": "Ti2–Ti2", "distance_Å": 7.44, "neighbours": 2, "spins": "parallel", "J_meV": 0.72}, {"pair": "Ti2–Ti2", "distance_Å": 8.06, "neighbours": 4, "spins": "parallel", "J_meV": 0.5}]}, "ground_state": {"method": "r²SCAN", "program": "dft", "energy_above_hull_meV_per_atom": 62, "magnetic_order": "antiferromagnetic"}, "notes_on_the_results": {"notes": ["In this calculation it is a metal.", "All of one atom's couplings add up to: Ti2 +25.0 meV. In such a sum each counts as positive where it favours this order. The model fades them out between 12 and 24 Å, and each sum is of the faded ones, though the chief couplings are given whole. In the model, parallel spins lie 4.6 meV per spin above this order, with the structure held.", "In the model this order is stable against every small turn, so no spiral, canting or other order lies lower.", "Moments this small change their size as they turn, which the model leaves out, so the temperatures may be wrong by a factor of two or more.", "The magnons are from linear spin-wave theory without anisotropy. The long waves' speed in the slowest direction couldn't be settled. The higher magnons would be broadened by the electrons' spin flips. The model holds these small moments at a fixed size, so its magnons may be far off.", "The response is on a k-mesh of 486 points, with a smearing of 0.1 eV.", "A metal's distant couplings converge slowly. In our test on 142 metals of up to 16 atoms, by the force theorem, a k-mesh 1.5 times as fine, with the couplings faded out by 36 Å, changed the mean-field temperature by a median 1%. It changed those stiffnesses and magnon speeds that we would give as values by a median 3%, and one in ten by over 14%, and it reversed the order's stability against small turns in 9 of the metals.", "The remaining notes are on the crystal's structure and ground state.", "DFT often gives a metal weak moments that the real one lacks, so this one's may not be real."]}, "run_times": {"this_property": ["r²SCAN single point (12 atoms, 60 k-points, spin-polarised, light settings): 21 s on 4 vCPUs (AMD EPYC).", "r²SCAN single point with exchange couplings (12 atoms, 486 k-points, spin-polarised): 15 min on 16 vCPUs (Intel Xeon).", "UppASD, classical Heisenberg Monte Carlo temperature scan with the model's ground state and spin waves (4 spins and 2,180 couplings per cell, supercells of some thousands of spins): 9.2 min on 2 vCPUs (AMD EPYC).", "Together these used 4.3 vCPU-hours."]}}